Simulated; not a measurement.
{"formula": "Rb2ZrTe3O12", "space_group": "R-3m", "property": "band gap", "method": {"name": "HSE06, without phonons or spin–orbit coupling, but for the values that name the coupling", "program": "dft", "known_error": "In our tests on 150 semiconductors to which it gave 1 to 4 eV, HSE06 missed the measured gap by 0.3 eV on average, and was up to about 1 eV too narrow in ionic ones."}, "notes": ["HSE06's band edges were sought on its k-mesh, at points where the ground state's bands lie at or near their edges, and where its own levels pointed to a narrower gap. So a place that symmetry doesn't fix is usually taken from those bands, and is only rough.", "The change that spin–orbit coupling makes to the gap is from HSE06 made self-consistent with it.", "Coordinates of k are in the reciprocal axes of the conventional cell."], "values": {"band_gap_eV": 3.55, "gap_type": "indirect", "valence_top_at": "near k = (0.2, 0, 1.4)", "conduction_bottom_at": "Γ", "least_direct_gap_eV": 4.03, "least_direct_gap_at": "Γ", "band_gap_with_spin_orbit_eV": 3.56, "least_direct_gap_with_spin_orbit_eV": 4.03}, "structure": {"cell": {"a": 7.23, "c": 18.184}, "sites": [["Rb", "6c", 0, 0, 0.3748], ["Zr", "3a", 0, 0, 0], ["Te", "9d", 0.5, 0, 0.5], ["O", "18h", 0.1315, 0.8685, 0.1877], ["O", "18h", 0.1347, 0.8653, 0.9339]], "relaxed_in": "r²SCAN", "starting_structure": "a calculated one from the Alexandria database"}, "ground_state": {"method": "r²SCAN", "program": "dft", "energy_above_hull_meV_per_atom": 0, "band_gap_eV": 2.51, "band_gap_with_spin_orbit_eV": 2.52, "magnetic_order": "none"}, "run_times": {"this_property": ["HSE06 single point with band energies, 2 runs (18 atoms): 10 s (16 k-points, bands at 1 k-point) and 27 s (50 k-points, bands at 3 k-points) on 16 vCPUs (AMD EPYC).", "HSE06+SOC single point with band energies (18 atoms, 16 k-points, bands at 1 k-point): 56 s on 16 vCPUs (AMD EPYC).", "Together these used 25 vCPU-minutes."]}}